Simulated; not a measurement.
{"formula": "C10H10N4", "space_group": "P2_12_12", "property": "band gap", "method": {"name": "HSE06, without phonons or spin–orbit coupling, but for the values that name the coupling", "program": "dft", "known_error": ""}, "notes": ["HSE06's band edges were sought on its k-mesh, at points where the ground state's bands lie at or near their edges, and where its own levels pointed to a narrower gap. So a place that symmetry doesn't fix is usually taken from those bands, and is only rough.", "Coordinates of k are in the reciprocal axes of the conventional cell."], "values": {"band_gap_eV": 3.86, "gap_type": "indirect", "valence_top_at": "Γ", "conduction_bottom_at": "zone-boundary point k = (0, 0, 0.5)", "least_direct_gap_eV": 4.1, "least_direct_gap_at": "near k = (0, 0, 0.36)", "band_gap_with_spin_orbit_eV": 3.86}, "structure": {"cell": {"a": 6.862, "b": 16.7, "c": 3.654}, "sites": [["C", "4c", 0.0143, 0.0441, 0.277], ["C", "4c", 0.0802, 0.8213, 0.192], ["C", "4c", 0.1313, 0.9019, 0.1673], ["C", "4c", 0.1724, 0.4238, 0.9769], ["C", "4c", 0.218, 0.1481, 0.4094], ["H", "4c", 0.073, 0.4398, 0.7556], ["H", "4c", 0.1115, 0.3725, 0.1228], ["H", "4c", 0.185, 0.7765, 0.1035], ["H", "4c", 0.1398, 0.6681, 0.4953], ["H", "4c", 0.1793, 0.4752, 0.1608], ["N", "4c", 0.0911, 0.2049, 0.3154], ["N", "4c", 0.1891, 0.0697, 0.3936]], "relaxed_in": "r²SCAN+rVV10", "starting_structure": "a measured one from the Crystallography Open Database"}, "ground_state": {"method": "r²SCAN+rVV10", "program": "dft", "energy_above_hull_meV_per_atom": 205, "band_gap_eV": 2.69, "magnetic_order": "none"}, "notes_on_the_results": {"notes": ["Spin–orbit coupling doesn't change the gap in r²SCAN on this structure, and so is taken not to change HSE06's.", "The remaining notes are on the crystal's structure and ground state.", "Its volume ends 9% smaller and its cell's c ends 6% shorter than in the measured structure from which it began. The calculation leaves out thermal and zero-point expansion."]}, "run_times": {"this_property": ["HSE06 single point with band energies (48 atoms, 30 k-points, bands at 7 k-points): 48 s on 16 vCPUs (Intel Xeon).", "r²SCAN single point (48 atoms, 24 k-points): 32 s on 4 vCPUs (Intel Xeon).", "r²SCAN single point (48 atoms, 100 k-points): 18 s on 16 vCPUs (Intel Xeon).", "r²SCAN single point with band energies, 3 runs (48 atoms, 24 k-points): from 10 s (bands at 7 k-points) to 21 s (bands at 57 k-points) on 16 vCPUs (Intel Xeon), summing to 45 s.", "r²SCAN+SOC single point with band energies (48 atoms, 24 k-points, with a search for the band edges over many further k-points): 94 s on 16 vCPUs (Intel Xeon).", "Together these used 57 vCPU-minutes.", "Of these, the runs added for a study of the band edges with spin–orbit coupling (methods run: r²SCAN, r²SCAN+SOC) used 44 vCPU-minutes.", "A calculation may also rest on runs that weren't added for it."]}}